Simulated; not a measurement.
{"formula": "ErCu3O2(SeO3)2Cl", "space_group": "Pmmn", "property": "magnetic ground state among collinear orders", "method": {"name": "r²SCAN", "program": "our DFT code", "known_error": "On insulators without a U in our tests, it told rightly whether a magnet has a net moment or is an antiferromagnet in 124 of 135, missed measured ordered moments by 0.4 μB on average, and gave an order to 9 of 22 that really have none. Its competing phases and elements may have used any of our builds. Put on one zero, their energies agreed within 0.13 meV per atom in nine of ten, but about one magnetic run in fifty ended in another state."}, "notes": ["The moments are spins alone, and a site's is that within a sphere whose radius is about 0.4 of its atom's shortest bond.", "A label such as Cu1 counts that element's sites, in the structure's order.", "Er is calculated as trivalent, with its 4f electrons held in the core, so their moment and levels are left out. Its PAW file is pslibrary's, regenerated with an added f projector that was set by agreement with VASP."], "caution": "Some of these results are doubtful; see the notes after them.", "structure": {"origin_choice": 2, "cell": {"a": 6.266, "b": 9.402, "c": 6.958}, "sites": [["Er", "2a", 0.25, 0.25, 0.2641], ["Cu", "2a", 0.25, 0.25, 0.7942], ["Cu", "4c", 0, 0, 0], ["Se", "4e", 0.25, 0.5616, 0.5892], ["Cl", "2b", 0.25, 0.75, 0.1436], ["O", "4e", 0.25, 0.1121, 0.9969], ["O", "4e", 0.25, 0.1195, 0.5734], ["O", "8g", 0.0375, 0.5893, 0.7387]], "relaxed_in": "r²SCAN", "starting_structure": "a measured one from the Crystallography Open Database"}, "values": {"magnetic_order_without_4f_moments": "ferromagnetic", "kind_of_order_is_decided_in_this_method": false, "net_moment_without_4f_moments_μB_per_formula_unit": 3.0, "magnetisation_without_4f_moments_T": 0.17, "site_moments_without_4f_moments_μB": {"Cu1": 0.66, "Cu2": 0.67, "O1": 0.25, "O2": 0.05, "O3": 0.06}, "list_of_orders": [{"order": "spins opposed in none of the Cu2–Cu2 pairs at 3.13 Å, none of the Cu1–Cu2 pairs at 3.17 Å, all at 6.21 Å and none of the Cu1–Cu1 pairs at 6.33 Å", "energy_meV_per_magnetic_atom": -0.6}, {"order": "parallel spins", "energy_meV_per_magnetic_atom": 0}, {"order": "spins opposed in none of the Cu2–Cu2 pairs at 3.13 Å, half of the Cu1–Cu2 pairs at 3.17 Å, half at 6.21 Å and none of the Cu1–Cu1 pairs at 6.33 Å", "energy_meV_per_magnetic_atom": 5.0}, {"order": "spins opposed in all of the Cu2–Cu2 pairs at 3.13 Å, half of the Cu1–Cu2 pairs at 3.17 Å, half at 6.21 Å and none of the Cu1–Cu1 pairs at 6.33 Å", "energy_meV_per_magnetic_atom": 14.8}]}, "ground_state": {"method": "r²SCAN", "program": "our DFT code", "energy_above_hull_meV_per_atom": 0}, "notes_on_the_results": {"notes": ["By their coarse meshes of k-points, the list's energies can be several meV off.", "The magnetic order is undecided, since the lowest states are too close to rank with confidence. One of them has opposed spins and no net moment, and the values are for another.", "No state is clearly lower than this one, of those found from 18 collinear starts. The list's distances and energies, per Cu, are from rougher runs with fewer k-points, on the structure relaxed from parallel spins. With the full k-points, and relaxed only where that promised a gain, the best other state lies 0.6 meV per Cu lower. That is so slight that parallel spins are shown by convention. The gap depends on the order: in r²SCAN and on the same k-points, another state, with opposed spins and no net moment, has a gap that is 0.11 eV wider. The list leaves out further states, from +5.2 up.", "Without a U, the gap in r²SCAN of a compound with moments on an open d shell can be several times too narrow."]}}